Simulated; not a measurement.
{"formula": "CaPd2Zn2", "space_group": "I4/mmm", "property": "relaxed structure and formation energy", "method": {"name": "r²SCAN", "program": "dft", "known_error": "On alloys and other crystals with few anions or none in our tests, it missed measured formation enthalpies by 0.05 eV per atom and volumes by 1.5% on average. Its competing phases and elements may have used any of our builds. Put on one zero, their energies agreed within 0.13 meV per atom in nine of ten, but about one magnetic run in fifty ended in another state."}, "notes": ["A learned potential took the relaxation's first steps, and DFT finished it. No distortion of lower symmetry was looked for, except any that an order of spins or orbitals brings, so the crystal may be unstable against one.", "The hull is built from a list of measured and predicted phases of these elements, in the same method. Most of those were relaxed by a learned potential and then loosely by DFT, which in a few left the potential's cell as it was.", "In our tests the cohesive energies of 22 transition metals missed by 0.4 eV per atom on average, and a compound carries its elements' errors in proportion.", "The states at the Fermi level are averaged over about 0.1 eV.", "The formation energy is relative to fcc Ca, fcc Pd (ferromagnetic in r²SCAN, unlike the real metal; the moments lower that metal by about 10 meV per Pd atom) and hcp Zn.", "Our list of phases has no other structure of this formula, so none was compared."], "structure": {"cell": {"a": 4.071, "c": 11.252}, "sites": [["Ca", "2a", 0, 0, 0], ["Pd", "4e", 0, 0, 0.3831], ["Zn", "4d", 0, 0.5, 0.25]], "relaxed_in": "r²SCAN", "before_relaxation": {"source": "a calculated one from the Open Quantum Materials Database", "space_group": "I4/mmm", "cell": {"a": 4.139, "c": 11.262}, "sites": [["Ca", "2a", 0, 0, 0], ["Pd", "4e", 0, 0, 0.3831], ["Zn", "4d", 0, 0.5, 0.25]]}}, "values": {"formation_energy_eV_per_atom": -0.561, "energy_above_hull_meV_per_atom": 76, "cohesive_energy_eV_per_atom": 3.21, "band_gap_eV": 0.0, "states_at_fermi_level_per_eV_per_atom": 0.32, "unenhanced_sommerfeld_coefficient_mJ_per_K2_per_mol_of_atoms": 0.75, "density_g_per_cm3": 6.83, "volume_Å3_per_atom": 18.65, "magnetic_order": "none", "dimensions_of_bonding": 3, "is_polar": false, "nearest_neighbours_Å": {"Pd–Zn": 2.53, "Ca–Pd": 3.17}, "neighbours": {"Ca": "8 Pd at 3.17 Å and 8 Zn at 3.47 Å", "Pd": "4 Zn at 2.53 Å, 1 Pd at 2.63 Å and 4 Ca at 3.17 Å", "Zn": "4 Pd at 2.53 Å, 4 Zn at 2.88 Å and 4 Ca at 3.47 Å [distorted cuboctahedron]"}, "lowest_mixture_of_other_formulas": [{"formula": "CaPd2Zn3", "space_group": "P6/mmm", "share_of_atoms": 0.6, "formation_energy_eV_per_atom": -0.596, "structure_is_by_analogy": true}, {"formula": "Ca2Pd3Zn", "space_group": "R-3m", "share_of_atoms": 0.3, "formation_energy_eV_per_atom": -0.733, "structure_is_from": "Alexandria"}, {"formula": "PdZn", "space_group": "P4/mmm", "share_of_atoms": 0.1, "formation_energy_eV_per_atom": -0.596, "structure_is_from": "the Materials Project"}], "energy_above_that_mixture_meV_per_atom": 76}, "notes_on_the_results": {"notes": ["No lower state came from starting with parallel spins."]}, "run_times": {"relaxation_and_ground_state": ["The learned potential PET-MAD, first guess at the structure, which DFT may not use (5 atoms): 13 s on 4 vCPUs (Intel Xeon).", "r²SCAN single point, 5 runs (5 atoms): from 7 s (400 k-points, light settings) to 13 s (864 k-points) on 4 vCPUs (Intel Xeon), summing to 47 s.", "r²SCAN relaxation (5 atoms, 400 k-points, 5 steps): 14 s on 4 vCPUs (Intel Xeon).", "r²SCAN single point with band energies (5 atoms, 512 k-points, bands at 187 k-points): 20 s on 4 vCPUs (Intel Xeon).", "Together these used 6.3 vCPU-minutes."]}}